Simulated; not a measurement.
{"formula": "PdPtSe2", "space_group": "P-4m2", "property": "plasma frequency and Fermi velocity", "method": {"name": "r²SCAN", "program": "The DFT code and BoltzTraP2 26.3.1", "known_error": "In our tests on 28 metals, its plasma frequencies missed the measured ones by 13% in the median and were mostly too high, most of all in the magnets Fe and FeSn, at 1.7 and 2.6 times the measured."}, "notes": ["BoltzTraP2 interpolated the bands from 300 irreducible k-points. The sums over the Fermi surface are at 300 K, without spin–orbit coupling. The plasma frequency is Drude's, unscreened. All electrons are taken to have one mean free path λ, which isn't calculated. Correlations that make electrons heavier are left out."], "caution": "Some of these results are doubtful; see the notes after them.", "values": {"plasma_frequency_eV": 0.9, "rms_fermi_velocity_1e5_m_per_s": 2.36, "resistivity_times_mean_free_path_1e-16_ohm_m2": 155, "lowest_plasma_frequency_eV": 0.83, "highest_plasma_frequency_eV": 1.01, "resistivity_times_mean_free_path_along_best_axis_1e-16_ohm_m2": 118, "resistivity_times_mean_free_path_along_worst_axis_1e-16_ohm_m2": 184}, "structure": {"cell": {"a": 3.671, "c": 12.924}, "sites": [["Pd", "2g", 0, 0.5, 0.1257], ["Pt", "2g", 0, 0.5, 0.6244], ["Se", "1a", 0, 0, 0], ["Se", "1d", 0, 0, 0.5], ["Se", "2e", 0, 0, 0.2514]], "relaxed_in": "r²SCAN", "starting_structure": "a calculated one, made by putting other elements into a structure from the Materials Project or the Crystallography Open Database and relaxing it with the learned potential PET-OMat"}, "ground_state": {"method": "r²SCAN", "program": "dft", "energy_above_hull_meV_per_atom": 26, "magnetic_order": "none"}, "notes_on_the_results": {"notes": ["The plasma frequency is 0.83 eV in the ab plane and 1.01 along c, with a root mean square of 0.90. On their own k-mesh, these sums have 0.12 states per eV and atom at the Fermi level.", "The resistivity times λ is 184 × 10⁻¹⁶ Ω m² in the ab plane and 118 along c, with a harmonic mean of 155.", "In this method it has few carriers, whose number rests on a slight overlap of the bands, so these figures are only rough.", "The remaining notes are on the crystal's structure and ground state.", "Spin–orbit coupling takes the ground state's density of states at the Fermi level from 0.12 to 0.15 per eV per atom."]}, "run_times": {"this_property": ["r²SCAN single point with band energies, 2 runs (8 atoms, 256 k-points): 25 s (bands at 60 k-points) and 30 s (bands at 128 k-points) on 4 vCPUs (AMD EPYC).", "r²SCAN single point with band energies, 3 runs (8 atoms, 256 k-points): from 15 s (bands at 300 k-points) to 23 s (bands at 320 k-points) on 16 vCPUs (AMD EPYC), summing to 59 s.", "BoltzTraP2, band interpolation and Boltzmann transport, 3 runs (8 atoms, 5 bands): from 2 s (60 irreducible k-points) to 4 s (300 irreducible k-points) on 4 vCPUs (AMD EPYC), summing to 9 s.", "Together these used 20 vCPU-minutes."]}}